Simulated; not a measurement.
{"formula": "ZrAu6Zn", "space_group": "C2/m", "property": "optical response and colour of a metal", "method": {"name": "r²SCAN", "program": "dft", "known_error": "In our tests on 21 metals, its reflectance near 633 nm missed the measured one by 4 percentage points in the median, but by 19 to 28 in copper, TiN and AuAl₂, and in an earlier test by 38 in VN."}, "notes": ["The spectrum is that of independent particles, without local fields or spin–orbit coupling. The free electrons' damping isn't calculated, but taken as 0.1 eV. The transitions between bands are smeared by 0.1 eV, and their lifetimes, which would smooth peaks and dips, are left out.", "A reflectance is a flat surface's at normal incidence, and the colour is that of its mirror reflection in daylight. They and ε are means over polarisations. The film is free-standing and has that mean ε, and the sunlight is AM1.5G. The sphere is far smaller than the wavelength, and a value for a range is a mean over photon energy.", "r²SCAN puts the filled d bands of Au too high, so any transitions from them begin too low, in a true metal by some tenths of an eV.", "The lowest plasmon is taken as the first energy at which ε₁ rises through zero with an ε₂ under 2, or under 5 if that zero is sharp."], "structure": {"cell": {"a": 9.181, "b": 4.214, "c": 7.994, "beta": 115.13}, "sites": [["Zr", "2a", 0, 0, 0], ["Au", "4i", 0.2356, 0, 0.3755], ["Au", "4i", 0.2536, 0, 0.8713], ["Au", "4i", 0.4924, 0, 0.2576], ["Zn", "2c", 0, 0, 0.5]], "relaxed_in": "r²SCAN", "starting_structure": "a calculated one from the Alexandria database"}, "values": {"unscreened_plasma_energy_of_free_electrons_eV": 4.12, "least_unscreened_plasma_energy_over_polarisations_eV": 3.17, "polarisation_of_plasmon_and_onset": "in the direction in which the crystal conducts best", "lowest_plasmon_eV": null, "interband_onset_eV": null, "reflectance_percent": {"450 nm": 57, "550 nm": 56, "633 nm": 59, "650 nm": 59}, "permittivity_at_633_nm": {"ε1": -2.2, "ε2": 23}, "interband_ε2": {"0.5 eV": 60, "0.75 eV": 48, "1 eV": 43, "1.25 eV": 37, "1.5 eV": 32, "2 eV": 22, "3 eV": 16, "5 eV": 7.2}, "plasmonic_quality_−ε1/ε2_at_633_nm": 0.1, "colour_CIELAB": {"L*": 80, "a*": 2, "b*": 0, "C*": 2}, "sunlight_absorbed_by_an_opaque_piece_percent": 39, "daylight_through_a_10_nm_film_percent": 20, "width_of_hyperbolic_range_eV": 0.0, "absorption_of_a_small_sphere_in_water_um2_per_um3": {"400 to 700 nm": 13, "700 to 1350 nm": 4.1}, "mean_interband_ε2_from_800_to_2500_nm": 42}, "ground_state": {"method": "r²SCAN", "program": "dft", "energy_above_hull_meV_per_atom": 45, "magnetic_order": "none"}, "notes_on_the_results": {"notes": ["The free electrons' plasma energy is 4.12 eV (4.8 along b, 4.2 at 10° from a and 3.2 at 35° from c). The plasmon is given for light polarised in the direction in which the crystal conducts best. That polarisation's ε₁ first rises through zero at 11.05 eV, but with an ε₂ of 2.0 that is too damped to count as a plasmon. With such a loss a zero counts only if its width is under a fifth of its energy, and this one's width is 8.14 eV. That polarisation has no plasmon up to 23 eV.", "For light polarised in the direction in which the crystal conducts best, the ε₂ of the transitions between bands is already over 1 at 0.3 eV, the lowest energy that is looked at, so no onset is given.", "At 633 nm, by axis, ε is −7.2 + 19i along b, −5.5 + 24i at 4° from c and 6.1 + 25i nearly perpendicular to the bc plane. Depending on the polarisation, the reflectance runs from 54 to 61%, a contrast of 7 points.", "The absorption of a small sphere of it in water has no strong, clear peak between 0.5 and 5 eV, but rises to 69 μm² per μm³ by 5 eV. The sphere's plasmon needs ε₁ near −3.5 and a small ε₂.", "From 0.35 eV to 2.61 eV, ε₁ is negative for one polarisation and positive for another. But to count as hyperbolic it has to be larger in size than ε₂ in both, and no such range is 0.05 eV wide. Within that stretch it comes nearest at 1.48 eV, where ε is −10 + 35i along b and 8.1 + 27i perpendicular to the bc plane."]}, "run_times": {"this_property": ["r²SCAN single point with independent-particle optics (8 atoms, 400 k-points, 200-point k-mesh for the optics, 117 bands, k·p interpolation between the k-points): 2.1 min on 4 vCPUs (AMD EPYC)."]}}